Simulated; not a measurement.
{"formula": "Ca5IrAu2", "space_group": "Pbam", "property": "electric field gradients and quadrupole couplings", "method": {"name": "r²SCAN", "program": "dft", "known_error": "These runs use's own PAW data, which differ from the ground state's."}, "notes": ["The gradients are for atoms at rest. Vzz is the tensor's principal value of largest size. A coupling is the size of eQVzz/h, for the isotope's tabulated quadrupole moment Q (Stone, IAEA, INDC(NDS)-0833, 2021). A site's number counts its element's sites in the structure's order.", "Spin–orbit coupling is left out, which can move the gradients at and beside Ir and Au. In our tests it moved some heavy elements' by next to nothing, and Bi's in Bi₂Se₃ by over half."], "caution": "Some of these results are doubtful; see the notes after them.", "structure": {"cell": {"a": 7.655, "b": 12.424, "c": 4.509}, "sites": [["Ca", "2a", 0, 0, 0], ["Ca", "4g", 0.1591, 0.2997, 0], ["Ca", "4h", 0.1712, 0.5845, 0.5], ["Ir", "2c", 0, 0.5, 0], ["Au", "4h", 0.0498, 0.8319, 0.5]], "relaxed_in": "r²SCAN", "starting_structure": "a calculated one from the Alexandria database"}, "values": {"sites": {"Ca1": {"Vzz_1e21_V_per_m2": 1.78, "asymmetry": 0.05, "isotope": "43Ca", "quadrupole_coupling_size_MHz": 1.76, "highest_NQR_line_MHz": 0.376}, "Ca2": {"Vzz_1e21_V_per_m2": -0.63, "asymmetry": 0.88, "isotope": "43Ca", "quadrupole_coupling_size_MHz": 0.621, "highest_NQR_line_MHz": 0.122}, "Ca3": {"Vzz_1e21_V_per_m2": 1.7, "asymmetry": 0.82, "isotope": "43Ca", "quadrupole_coupling_size_MHz": 1.68, "highest_NQR_line_MHz": 0.334}, "Ir": {"Vzz_1e21_V_per_m2": -14.7, "asymmetry": 0.26, "isotope": "191Ir", "quadrupole_coupling_size_MHz": 290, "highest_NQR_line_MHz": 146}, "Au": {"Vzz_1e21_V_per_m2": 6.1, "asymmetry": 0.77, "Vzz_axis": "towards a neighbouring Ca", "isotope": "197Au", "quadrupole_coupling_size_MHz": 80.7, "highest_NQR_line_MHz": 44.2}}}, "ground_state": {"method": "r²SCAN", "program": "dft", "energy_above_hull_meV_per_atom": 38, "magnetic_order": "none"}, "notes_on_the_results": {"notes": ["At Au, a coarser mesh of k-points changes the gradient by 6%.", "By Löwdin's projections in the DFT code, Au's d orbitals hold 9.72 electrons, and dxy + dx²−y² − (dxz + dyz)/2 − dz² is 0.00, with z along the axis of Vzz. These counts move charge from anions to cations, so they compare only between sites with like neighbours, and to about 0.03 electron. A positive imbalance makes Vzz more positive, but uneven p orbitals, which aren't counted, often outweigh it.", "The gradient at Au is less sure than the known error says. Those of linear gold(I) were 11 to 38% too small, and those of square-planar gold(III) up to 1.9 mm/s off, most of all where the measured one is near zero.", "The gradient at Ir is less sure than the known error says.", "At Ca1, Ca2, Ca3 and Ir, a coarser mesh of k-points may change the gradient by up to a quarter, or by 0.04 × 10²¹ V/m² where it is small.", "Where the asymmetry is near 1, Vzz's sign and axis say little."]}, "run_times": {"this_property": ["r²SCAN single point with electric field gradients (16 atoms, 440 k-points): 4.0 min on 4 vCPUs (Intel Xeon).", "r²SCAN single point with electric field gradients on a coarser k-mesh as a check (16 atoms, 210 k-points): 2.2 min on 4 vCPUs (Intel Xeon).", "r²SCAN single point (16 atoms, 210 k-points): 15 s on 16 vCPUs (AMD EPYC).", "Together these used 29 vCPU-minutes."]}}